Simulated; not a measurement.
{"formula": "BiZrTaO6", "space_group": "P-31c", "property": "electronic permittivity and Born charges", "method": {"name": "HSE06 perturbation theory, with the ions held, on the structure from r²SCAN", "program": "dft", "known_error": "In our tests of HSE06 on 19 crystals without moments, the electronic permittivity was typically 2% from the measured one, and at worst 35% too low."}, "notes": ["The indices and the reflectance, at normal incidence, hold well below the gap and above the vibrations, and the polarisability is by Clausius and Mossotti's relation. A single permittivity is a mean over directions, and the single index and the reflectance follow from the mean electronic permittivity. The principal indices are listed lowest first, and the birefringence is their spread.", "Tensors have x along a and y in the plane of a and b, and a Born tensor is that of the atom at its site's listed position, with a row for each direction of the field.", "The structure's stability wasn't tested in HSE06.", "The values leave out spin–orbit coupling.", "The remaining notes are on the crystal's structure and ground state.", "With spin–orbit coupling a gap in r²SCAN is usually too narrow, so it needn't be nearer the real one than the gap without."], "structure": {"cell": {"a": 5.421, "c": 9.769}, "sites": [["Bi", "2b", 0, 0, 0], ["Zr", "2c", "1/3", "2/3", 0.25], ["Ta", "2d", "2/3", "1/3", 0.25], ["O", "12i", 0.0146, 0.3706, 0.639]], "relaxed_in": "r²SCAN", "starting_structure": "a calculated one from the Alexandria database"}, "values": {"electronic_permittivity": 4.92, "refractive_index": 2.22, "principal_refractive_indices": [2.155, 2.249, 2.249], "birefringence": 0.094, "reflectance_below_the_gap": 0.143, "electronic_polarisability_Å3_per_formula_unit": 16.8, "electronic_permittivity_tensor": [[5.06, 0, 0], [0, 5.06, 0], [0, 0, 4.64]], "born_charges_e": [{"site": "Bi", "mean": 5.35, "tensor": [[5.15, -0.22, 0], [0.22, 5.15, 0], [0, 0, 5.75]]}, {"site": "Zr", "mean": 5.32, "tensor": [[6.04, 0, 0], [0, 6.04, 0], [0, 0, 3.89]]}, {"site": "Ta", "mean": 6.94, "tensor": [[7.56, 0, 0], [0, 7.56, 0], [0, 0, 5.68]]}, {"site": "O", "mean": -2.93, "tensor": [[-3.04, -0.35, 0.56], [-0.35, -3.21, -1.59], [0.51, -1.54, -2.55]]}]}, "ground_state": {"method": "r²SCAN", "program": "dft", "energy_above_hull_meV_per_atom": 77, "magnetic_order": "none"}, "notes_on_the_results": {"notes": ["The remaining notes are on the crystal's structure and ground state.", "Without spin–orbit coupling, a wide gap in r²SCAN of an oxide of Bi is typically within about 10% of the measured edge of absorption."]}, "run_times": {"this_property": ["HSE06 single point (18 atoms, 12 k-points): 20 s on 16 vCPUs (Intel Xeon).", "HSE06 DFPT permittivity and Born charges with their ground state (18 atoms, 12 k-points, further k-points of its own for the field's response): 2.0 min on 16 vCPUs (Intel Xeon).", "Together these used 37 vCPU-minutes."]}}